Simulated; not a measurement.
{"formula": "Nb5AlSn2", "space_group": "I4/mcm", "property": "surface energy and work function", "of": {"face": "(1 1 0)", "terminations": ["Nb2Sn2, with 2 Nb at 1.59 Å beneath it as cut", "2 Nb, with Sn at 0.95 Å beneath it as cut"]}, "method": {"name": "r²SCAN on a slab", "program": "dft", "known_error": "In our r²SCAN tests, work functions were 0.2 eV too low on average and up to 0.7 (37 faces of 16 crystals), and five elements' mean surface energies within 21% of measurement; compounds' are untested."}, "notes": ["The surface stress is rough: in our test on one face of a metal, it went from 0.8 to 1.9 N/m with the mesh and the thickness.", "The cut breaks 25.6 Nb–Nb (3.19 to 3.37 Å) and 25.6 Nb–Sn (2.83 to 3.04 Å) bonds per nm², for the two new faces together.", "The slab's two sides differ, so its energy and stress are their means, and any pair of numbers is in the order of the terminations.", "The slab is bare and stoichiometric. A learned potential (PET-OMat) chose its cut and starting positions, from which r²SCAN relaxed it, with its middle held. A reconstruction may have been missed, and no other thickness was tried.", "The values leave out spin–orbit coupling."], "values": {"mean_surface_energy_J_per_m2": 1.95, "work_function_eV": [4.29, 3.99], "mean_tensile_surface_stress_averaged_over_directions_N_per_m": 3.1, "outer_atoms_move_out_from_slab_middle_A": [{"Nb": -0.23, "Sn": 0.12}, {"Nb": -0.16}]}, "structure": {"cell": {"a": 10.691, "c": 5.169}, "sites": [["Nb", "4b", 0, 0.5, 0.25], ["Nb", "16k", 0.0715, 0.2175, 0], ["Al", "4a", 0, 0, 0.25], ["Sn", "8h", 0.1683, 0.6683, 0]], "relaxed_in": "r²SCAN", "starting_structure": "a calculated one from the Materials Cloud three-dimensional crystals database, as copied in the data set Massive Atomic Diversity", "slab": {"atoms": 32, "thickness_A": 15.1, "surface_cell": {"a": 5.17, "b": 7.99, "gamma": 71.1}}}, "ground_state": {"method": "r²SCAN", "program": "dft", "energy_above_hull_meV_per_atom": 0, "magnetic_order": "none"}, "run_times": {"this_property": ["The learned potential PET-OMat, first guess at the structure, which DFT may not use (16 atoms): 13 s on 4 vCPUs (Intel Xeon).", "The learned potential PET-OMat, screening and relaxations of candidate slabs, 3 runs (at most 112 atoms): from 78 s (1 face) to 3.4 min (12 faces) on 16 vCPUs, summing to 6.3 min.", "r²SCAN relaxation in a fixed cell (48 atoms, 25 k-points, cell with vacuum, 7 steps): 68 s on 16 vCPUs (AMD EPYC).", "r²SCAN single point (48 atoms, 49 k-points, cell with vacuum): 74 s on 16 vCPUs (AMD EPYC).", "r²SCAN single point, 3 runs (16 atoms): from 3.0 min (1,089 k-points) to 4.1 min (858 k-points) on 4 vCPUs, summing to 10 min.", "r²SCAN relaxation in a fixed cell, 2 runs (32 atoms, cell with vacuum): 45 s (28 k-points, 8 steps) and 50 s (49 k-points, 7 steps) on 16 vCPUs (AMD EPYC).", "r²SCAN single point, 2 runs (32 atoms, cell with vacuum): 34 s (66 k-points) and 56 s (121 k-points) on 16 vCPUs (AMD EPYC).", "Together these used 3.8 vCPU-hours.", "These runs were for 3 cuts of its faces together."]}}